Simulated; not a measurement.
{"formula": "Ca3Hf3WN8", "space_group": "R-3m", "property": "effective masses", "method": {"name": "r²SCAN without spin–orbit coupling or phonons, as the bare bands' conductivity masses, averaged over each edge's carriers at 300 K", "program": "The DFT code and BoltzTraP2 26.3.1"}, "notes": ["A carrier's mass is the harmonic mean over directions.", "The distance to the next band is the least at one k-point, among the states within 0.1 eV of the edge.", "Spin–orbit coupling on its heavy atoms can change the masses markedly."], "caution": "Some of these results are doubtful; see the notes after them.", "structure": {"cell": {"a": 6.41, "c": 16.836}, "sites": [["Ca", "9d", 0.5, 0, 0.5], ["Hf", "9e", 0.5, 0, 0], ["W", "3a", 0, 0, 0], ["N", "6c", 0, 0, 0.2627], ["N", "18h", 0.1557, 0.8443, 0.0663]], "relaxed_in": "r²SCAN", "starting_structure": "a calculated one from the Alexandria database"}, "values": {"electron_mass_mₑ": 0.39, "electron_masses_by_direction_mₑ": {"in the ab plane": 0.36, "along c": 0.46}, "electron_density_of_states_mass_mₑ": 0.37, "effective_density_of_conduction_states_at_300_K_per_cm3": 5.7e+18, "conduction_bottom_at": "Γ", "distance_to_the_next_conduction_band_eV": 0.46, "hole_mass_mₑ": 0.55, "hole_masses_by_direction_mₑ": {"in the ab plane": 0.4, "along c": 2.1}, "hole_density_of_states_mass_mₑ": 1.0, "effective_density_of_valence_states_at_300_K_per_cm3": 2.7e+19, "valence_top_at": "Γ", "distance_to_the_next_valence_band_eV": 0.0}, "ground_state": {"method": "r²SCAN", "program": "dft", "energy_above_hull_meV_per_atom": 51, "magnetic_order": "none"}, "notes_on_the_results": {"notes": ["Two bands meet at the valence top.", "The gap of these bands, 0.77 eV, is well under HSE06's with spin–orbit coupling, 1.30, so their edges may be other states than the real ones, or have other shapes.", "The remaining notes are on the crystal's structure and ground state.", "At its size, the gap in r²SCAN is typically 20 to 40% too narrow, by our tests, and can be under half the real one."], "on_the_method": {"known_error": "These bands' gap is far from HSE06's, which our tests don't cover, and a light band's mass can then be off by a factor of two or more."}}, "run_times": {"this_property": ["r²SCAN single point with band energies, 2 runs (15 atoms, 5×5×5 k-mesh): 20 s (bands at 40 k-points) and 23 s (bands at 51 k-points) on 4 vCPUs (AMD EPYC).", "r²SCAN single point with band energies, 4 runs (15 atoms, 5×5×5 k-mesh): from 11 s (bands at 95 k-points) to 19 s (bands at 162 k-points) on 16 vCPUs (AMD EPYC), summing to 62 s.", "BoltzTraP2, band interpolation and Boltzmann transport (15 atoms, 4 bands, 324 irreducible k-points): 13 s on 4 vCPUs (Intel Xeon).", "Together these used 20 vCPU-minutes."]}}